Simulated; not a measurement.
{"formula": "MnP4", "space_group": "Cc", "property": "effective masses", "method": {"name": "r²SCAN without spin–orbit coupling or phonons, as the bare bands' conductivity masses, averaged over each edge's carriers at 300 K", "program": "The DFT code and BoltzTraP2 26.3.1", "known_error": "We have no test on the edges of a gap that may lie between d levels, whose masses depend strongly on the functional."}, "notes": ["A carrier's mass is the harmonic mean over directions.", "The distance to the next band is the least at one k-point, among the states within 0.1 eV of the edge.", "Coordinates of k are in the reciprocal axes of the conventional cell."], "caution": "Some of these results are doubtful; see the notes after them.", "values": {"electron_mass_mₑ": 2.7, "electron_masses_by_direction_mₑ": {"at 34° from the normal to the ab plane": 1.8, "at 34° from a": 3.0, "along b": 5.0}, "electron_density_of_states_mass_mₑ": 6.7, "effective_density_of_conduction_states_at_300_K_per_cm3": 4.3e+20, "conduction_bottom_at": "Γ", "distance_to_the_next_conduction_band_eV": 0.09, "hole_mass_mₑ": 1.5, "hole_masses_by_direction_mₑ": {"along b": 0.94, "at 16° from a": 1.3, "at 16° from the normal to the ab plane": 5.0}, "hole_density_of_states_mass_mₑ": 1.7, "effective_density_of_valence_states_at_300_K_per_cm3": 5.8e+19, "valence_top_at": "Γ", "distance_to_the_next_valence_band_eV": 0.0}, "structure": {"cell": {"a": 5.096, "b": 10.503, "c": 10.86, "beta": 93.82}, "sites": [["Mn", "4a", 0, 0.1001, 0], ["Mn", "4a", 0.2185, 0.2279, 0.2218], ["P", "4a", 0.0187, 0.1156, 0.7875], ["P", "4a", 0.0303, 0.4182, 0.7624], ["P", "4a", 0.1873, 0.4498, 0.9573], ["P", "4a", 0.1952, 0.2467, 0.4405], ["P", "4a", 0.2886, 0.0555, 0.5216], ["P", "4a", 0.3034, 0.2534, 0.0211], ["P", "4a", 0.4135, 0.1199, 0.7113], ["P", "4a", 0.425, 0.4276, 0.6967]], "relaxed_in": "r²SCAN", "starting_structure": "a calculated one from the Materials Project"}, "ground_state": {"method": "r²SCAN", "program": "dft", "energy_above_hull_meV_per_atom": 0, "magnetic_order": "none"}, "notes_on_the_results": {"notes": ["HSE06 puts the conduction bottom near k = (0.34, 1, −0.52), so the electrons' masses may differ from these.", "The gap of these bands, 0.75 eV, is well under HSE06's with spin–orbit coupling, 1.72, but HSE06 can overstate the gaps of such compounds, so either may be the nearer.", "The remaining notes are on the crystal's structure and ground state.", "At its size, the gap in r²SCAN is typically 20 to 40% too narrow, by our tests, and can be under half the real one."]}, "run_times": {"this_property": ["r²SCAN single point with band energies, 6 runs (20 atoms, 80 k-points): from 12 s (bands at 22 k-points) to 68 s (bands at 320 k-points) on 16 vCPUs, summing to 4.7 min.", "BoltzTraP2, band interpolation and Boltzmann transport (20 atoms, 9 bands, 606 irreducible k-points): 28 s on 4 vCPUs (Intel Xeon).", "Together these used 77 vCPU-minutes."]}}